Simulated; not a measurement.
{"material": "amorphous SiO₂/largely crystalline HfO₂ with an oxide layer of 75% La and 25% Ga", "family": "dipole layers between amorphous silica and largely crystalline hafnia", "design": {"dopant": "La", "codopant": "Ga", "share": 25}, "added_cations_1e14_per_cm2": {"Ga": 1.81, "La": 5.44}, "method": "Learned potentials made this structure. NEP89 quenched the two films, and PET-MAD relaxed them, and then, with every mass set to 25 u, melted the middle of the stack at 5000 K, held it at 3200 K for 4.5 ps, cooled it to 1400 K in 9 ps and then to 100 K, and relaxed it. r²SCAN at 500 eV (PAW, Γ point, dipole correction) then relaxed it for up to 12 steps, towards 0.12 eV/Å. Atoms tagged 0 stayed where the potentials put them, and those tagged 2 moved as one body. The undoped stacks' and crystalline oxides' values were calculated beforehand in the DFT code, with the same PAW files. A threshold shift is the vacuum step of a blank, which is the same stack with a layer of HfO₂, less this stack's.", "check_against_measurements": "This method missed its check: for six elements, differences between mean shifts were 0.32 V off, where 0.25 was allowed and predicting no change gives 0.44. That supports a large change's direction, and not its size. The other quantities are unchecked. No measured shift was compared for Ga.", "limits": "There is no silicon channel, gate metal or fixed charge, and the layer was put at the interface by hand. The potentials have no explicit long-range electrostatics. PET-MAD's energies favour large dipoles more than r²SCAN's do, so it probably exaggerates differences between layers. The slab's free faces can set its gap. The melt's height is fixed by an assumed volume for each oxide, which the added thickness mostly repeats.", "note": "This is one small glass. Its step scatters from glass to glass by 0.6 to 1.2 V, depending on the layer, so only the mean of many is a prediction. A state's shares are as the DFT code divides it among the atoms, and another division would give other shares.", "zero_of_the_shifts": "The blank only adds HfO₂ to HfO₂, which should shift nothing, yet its vacuum step lies 0.26 ± 0.05 V from that of the stack with no layer, for an unknown cause. So the zero of these shifts is unsure by about that much, and those from the blank were mostly more negative than the measured ones.", "threshold_shift_of_all_cells_V": {"mean": -0.557, "standard_error": 0.062, "cells": 128, "mean_from_the_stack_with_no_layer": -0.292}, "r2SCAN": {"vacuum_step_hafnia_less_silica_eV": -0.382, "slab_gap_eV": 4.202, "highest_filled_state_shares": {"O": 0.95, "Si": 0.0, "Hf": 0.03, "La": 0.01, "Ga": 0.0}, "lowest_empty_state_shares": {"O": 0.6, "Si": 0.19, "Hf": 0.02, "La": 0.16, "Ga": 0.03}, "threshold_shift_V": -1.243, "largest_force_left_eV_per_angstrom": 0.11, "dopants": {"Ga": {"effective_coordination_number": 3.86, "oxygen_bond_angstrom": 1.864, "share_of_its_oxygens_on_Si": 0.38, "share_of_its_oxygens_on_Hf": 0.62}, "La": {"effective_coordination_number": 5.51, "oxygen_bond_angstrom": 2.424, "share_of_its_oxygens_on_Si": 0.26, "share_of_its_oxygens_on_Hf": 0.7}}, "Si_O_Si_bridges": 44, "oxygens_on_one_Si": 8, "O_O_bonds": 0}, "structure_from_the_learned_potentials": {"cell_angstrom": [10.5, 10.5, 29.0], "elements": "O Si O O O O O O O O O O O Si Si Si O O Si Si O O O O Si Si O Si Si O Si O Si O O O O Si O Si Si O O O Si O O O O O Si O O O O O O O Si O Si O Si O O Si Si Si Si O O O O Hf O O O Hf O O O Hf O O Hf O O Hf Hf O O Hf O O O O Hf O O O O Hf Hf O Hf O Hf Hf O Hf O O O Hf O O Hf O O Hf O O O Hf Hf O Hf O O O O Hf Hf O O Hf O O O O O Hf O O O O O O La O La O La O O La La Ga O O O La Ga O", "tags": "10011000111011110011001000001110011011000111110101101001111000011100110012112122211122112221111112212122222121121222112122112111221221122111222111111111111111111111", "positions_angstrom": [[0.989, 0.471, 12.742], [8.002, 7.991, 5.92], [7.133, 3.147, 7.291], [7.803, 6.585, 9.455], [3.164, 4.375, 10.716], [8.863, 3.274, 5.383], [6.727, 7.056, 5.533], [1.797, 2.548, 8.37], [7.372, 9.009, 11.913], [7.096, 10.382, 14.304], [0.342, 6.036, 14.646], [3.029, 1.208, 6.456], [1.261, 9.244, 10.685], [7.85, 9.834, 10.594], [9.867, 3.86, 11.531], [3.297, 4.307, 12.365], [7.755, 9.486, 5.258], [6.931, 1.698, 5.034], [0.605, 5.975, 13.075], [3.919, 9.842, 11.802], [6.109, 5.636, 7.666], [7.339, 0.576, 7.394], [10.491, 3.684, 10.034], [2.779, 5.827, 8.272], [5.842, 5.8, 6.079], [6.678, 1.872, 8.161], [9.803, 2.257, 7.839], [6.895, 0.259, 5.836], [5.206, 9.276, 9.17], [1.985, 5.14, 12.898], [6.438, 9.38, 13.244], [10.271, 7.116, 8.051], [10.006, 3.238, 6.52], [0.548, 1.141, 10.11], [8.267, 3.581, 11.424], [5.298, 10.439, 5.838], [3.974, 2.029, 20.332], [7.39, 2.188, 11.201], [10.113, 4.796, 6.966], [2.876, 5.554, 6.672], [8.895, 7.682, 8.709], [6.325, 2.289, 12.358], [0.216, 8.073, 16.423], [6.528, 10.103, 9.649], [1.398, 0.29, 11.194], [3.007, 8.724, 12.546], [8.03, 8.326, 7.505], [5.072, 5.926, 10.009], [1.516, 6.285, 6.087], [5.123, 10.289, 12.758], [1.918, 8.038, 11.543], [4.183, 9.732, 8.004], [6.88, 2.326, 9.672], [0.881, 2.665, 5.871], [4.234, 6.1, 5.948], [8.959, 8.901, 9.814], [2.576, 6.905, 10.595], [4.44, 8.988, 10.536], [3.39, 5.742, 9.823], [3.01, 3.944, 6.478], [10.464, 6.344, 6.627], [6.355, 4.455, 5.264], [4.367, 0.51, 7.041], [3.034, 2.945, 13.315], [0.049, 2.992, 12.638], [6.22, 6.491, 8.975], [2.219, 2.569, 6.79], [7.271, 3.165, 5.678], [0.372, 2.395, 9.11], [5.703, 7.917, 8.538], [9.401, 7.14, 5.621], [5.075, 1.674, 7.944], [1.884, 7.242, 18.273], [9.111, 9.991, 23.538], [1.794, 10.039, 17.946], [1.44, 5.006, 16.831], [5.611, 8.528, 22.145], [2.111, 6.046, 19.85], [2.111, 0.751, 21.958], [2.112, 3.276, 22.146], [7.361, 0.785, 23.914], [4.205, 3.007, 18.484], [5.827, 9.596, 18.035], [2.376, 2.1, 18.299], [7.36, 7.409, 22.434], [3.859, 6.035, 23.906], [3.592, 4.777, 19.3], [7.316, 8.237, 18.607], [2.111, 9.993, 23.539], [3.862, 8.843, 23.966], [9.109, 0.745, 21.955], [5.41, 5.847, 19.788], [7.343, 6.797, 20.228], [1.181, 2.588, 15.319], [7.234, 5.621, 14.654], [7.364, 1.807, 20.383], [3.834, 9.919, 17.374], [3.861, 0.785, 23.909], [2.111, 8.526, 22.147], [4.574, 0.512, 15.934], [5.612, 6.002, 21.953], [2.536, 4.125, 15.414], [3.861, 2.16, 22.439], [9.111, 3.271, 22.15], [5.611, 4.744, 23.535], [7.358, 3.595, 23.964], [3.859, 7.412, 22.436], [2.036, 0.678, 19.764], [7.36, 8.843, 23.961], [5.704, 0.469, 19.881], [3.826, 10.148, 19.501], [0.362, 3.592, 23.964], [7.336, 9.717, 20.103], [5.612, 9.994, 23.538], [9.112, 8.522, 22.146], [0.358, 6.033, 23.914], [9.015, 0.608, 19.839], [8.73, 1.802, 18.134], [9.114, 5.995, 21.954], [0.289, 8.653, 18.484], [2.105, 6.0, 21.956], [3.862, 3.594, 23.964], [0.528, 4.74, 19.636], [1.878, 7.006, 16.266], [0.36, 7.406, 22.44], [7.05, 2.625, 16.129], [9.302, 5.778, 19.815], [3.269, 5.977, 15.155], [0.362, 8.842, 23.966], [7.36, 6.036, 23.906], [4.062, 3.461, 16.4], [2.11, 4.744, 23.538], [7.36, 2.158, 22.44], [0.321, 7.227, 20.307], [8.702, 4.575, 18.172], [0.361, 2.157, 22.438], [5.611, 3.277, 22.144], [9.177, 7.17, 18.406], [3.51, 8.265, 16.369], [0.34, 9.955, 20.037], [5.614, 0.751, 21.957], [9.111, 4.743, 23.538], [0.359, 0.783, 23.91], [0.273, 1.938, 20.173], [0.773, 7.461, 12.495], [5.758, 6.893, 18.178], [8.31, 0.809, 11.102], [3.856, 7.085, 20.369], [6.8, 5.757, 12.57], [6.028, 4.136, 18.847], [7.4, 0.274, 16.555], [5.712, 1.658, 18.26], [5.414, 2.109, 14.483], [9.883, 5.399, 12.122], [5.984, 7.893, 13.672], [0.269, 3.084, 17.925], [8.975, 6.34, 16.135], [1.232, 2.042, 13.595], [4.726, 4.852, 12.862], [3.036, 0.584, 11.223], [7.462, 8.053, 16.513], [5.411, 6.9, 15.758], [7.357, 3.163, 17.92], [8.98, 9.709, 18.2]]}, "structure_after_r2SCAN": {"cell_angstrom": [10.5, 10.5, 29.0], "elements": "O Si O O O O O O O O O O O Si Si Si O O Si Si O O O O Si Si O Si Si O Si O Si O O O O Si O Si Si O O O Si O O O O O Si O O O O O O O Si O Si O Si O O Si Si Si Si O O O O Hf O O O Hf O O O Hf O O Hf O O Hf Hf O O Hf O O O O Hf O O O O Hf Hf O Hf O Hf Hf O Hf O O O Hf O O Hf O O Hf O O O Hf Hf O Hf O O O O Hf Hf O O Hf O O O O O Hf O O O O O O La O La O La O O La La Ga O O O La Ga O", "tags": "10011000111011110011001000001110011011000111110101101001111000011100110012112122211122112221111112212122222121121222112122112111221221122111222111111111111111111111", "positions_angstrom": [[0.725, 0.244, 12.515], [8.002, 7.991, 5.92], [7.133, 3.147, 7.291], [7.802, 6.578, 9.434], [3.183, 4.195, 10.609], [8.863, 3.274, 5.383], [6.727, 7.056, 5.533], [1.797, 2.548, 8.37], [7.285, 8.779, 11.819], [7.066, 10.006, 14.219], [0.256, 5.679, 14.522], [3.029, 1.208, 6.456], [1.245, 9.022, 10.541], [7.79, 9.717, 10.603], [9.761, 3.704, 11.561], [3.142, 4.139, 12.291], [7.755, 9.486, 5.258], [6.931, 1.698, 5.034], [0.478, 5.804, 12.955], [3.829, 9.665, 11.776], [6.109, 5.636, 7.666], [7.339, 0.576, 7.394], [10.488, 3.482, 10.127], [2.779, 5.827, 8.272], [5.842, 5.8, 6.079], [6.678, 1.872, 8.161], [9.803, 2.257, 7.839], [6.895, 0.259, 5.836], [5.169, 9.214, 9.166], [1.817, 5.023, 12.559], [6.355, 9.041, 13.162], [10.271, 7.116, 8.051], [10.006, 3.238, 6.52], [0.536, 0.923, 9.906], [8.173, 3.424, 11.408], [5.298, 10.439, 5.838], [3.755, 1.22, 20.249], [7.297, 2.037, 11.226], [10.113, 4.796, 6.966], [2.876, 5.554, 6.672], [8.895, 7.682, 8.709], [6.194, 2.174, 12.339], [0.01, 7.387, 16.406], [6.487, 10.031, 9.646], [1.314, 0.069, 11.037], [2.894, 8.575, 12.52], [8.03, 8.326, 7.505], [5.08, 5.855, 10.004], [1.516, 6.285, 6.087], [5.067, 10.04, 12.724], [1.834, 7.861, 11.508], [4.183, 9.732, 8.004], [6.866, 2.237, 9.68], [0.881, 2.665, 5.871], [4.234, 6.1, 5.948], [8.961, 8.89, 9.808], [2.572, 6.746, 10.615], [4.368, 8.859, 10.492], [3.392, 5.618, 9.817], [3.01, 3.944, 6.478], [10.464, 6.344, 6.627], [6.355, 4.455, 5.264], [4.367, 0.51, 7.041], [2.78, 2.786, 13.237], [-0.177, 2.886, 12.778], [6.216, 6.471, 8.983], [2.219, 2.569, 6.79], [7.271, 3.165, 5.678], [0.377, 2.298, 9.089], [5.668, 7.871, 8.505], [9.401, 7.14, 5.621], [5.075, 1.674, 7.944], [1.705, 6.483, 18.192], [8.897, 9.144, 23.447], [1.573, 9.269, 17.891], [1.166, 4.318, 16.711], [5.397, 7.68, 22.054], [1.922, 5.26, 19.749], [1.897, -0.097, 21.867], [1.898, 2.428, 22.055], [7.148, -0.063, 23.823], [4.032, 2.209, 18.447], [5.593, 8.766, 17.907], [2.228, 1.269, 18.166], [7.146, 6.562, 22.344], [3.645, 5.188, 23.815], [3.397, 4.007, 19.147], [7.12, 7.44, 18.512], [1.897, 9.145, 23.448], [3.648, 7.996, 23.875], [8.895, -0.102, 21.864], [5.219, 5.066, 19.677], [7.133, 6.0, 20.136], [1.053, 1.927, 15.253], [7.059, 5.116, 14.542], [7.157, 0.99, 20.283], [3.644, 9.288, 17.262], [3.647, -0.062, 23.818], [1.897, 7.678, 22.056], [4.529, -0.214, 15.808], [5.398, 5.154, 21.862], [2.419, 3.43, 15.445], [3.647, 1.313, 22.348], [8.897, 2.423, 22.059], [5.397, 3.897, 23.444], [7.144, 2.748, 23.874], [3.646, 6.564, 22.345], [1.831, -0.137, 19.676], [7.146, 7.996, 23.87], [5.498, -0.369, 19.806], [3.622, 9.35, 19.404], [0.148, 2.745, 23.874], [7.111, 8.892, 20.009], [5.398, 9.146, 23.447], [8.899, 7.675, 22.056], [0.144, 5.186, 23.824], [8.832, -0.19, 19.759], [8.554, 1.028, 18.065], [8.9, 5.147, 21.863], [0.09, 7.869, 18.444], [1.891, 5.152, 21.865], [3.648, 2.747, 23.873], [0.34, 3.95, 19.535], [1.683, 6.346, 16.184], [0.146, 6.558, 22.349], [6.907, 1.97, 16.127], [9.106, 4.984, 19.732], [3.103, 5.264, 15.128], [0.148, 7.994, 23.875], [7.146, 5.189, 23.815], [3.945, 2.713, 16.382], [1.897, 3.896, 23.447], [7.146, 1.31, 22.349], [0.12, 6.41, 20.22], [8.523, 3.791, 18.121], [0.147, 1.31, 22.348], [5.397, 2.43, 22.053], [8.972, 6.381, 18.323], [3.269, 7.65, 16.241], [0.143, 9.146, 20.006], [5.4, -0.096, 21.866], [8.897, 3.895, 23.447], [0.145, -0.065, 23.819], [0.074, 1.133, 20.06], [0.647, 7.32, 12.435], [5.614, 6.051, 18.023], [8.226, 0.676, 11.174], [3.66, 6.277, 20.272], [6.653, 5.365, 12.448], [5.859, 3.297, 18.891], [7.203, -0.481, 16.525], [5.501, 0.822, 18.178], [5.363, 1.573, 14.515], [9.723, 5.272, 12.028], [5.889, 7.557, 13.554], [0.102, 2.318, 17.858], [8.826, 5.63, 16.031], [1.006, 1.729, 13.47], [4.548, 4.692, 12.806], [2.938, 0.412, 11.216], [7.319, 7.362, 16.41], [5.24, 6.402, 15.6], [7.201, 2.4, 17.933], [8.78, 8.932, 18.157]]}, "run_times": ["melt and quench of 2 cells with the learned potential PET-MAD, 64 runs (164 atoms): 2,234 to 7,259 s each on 4 vCPUs (AMD EPYC, Intel Xeon).", "r²SCAN relaxation, 128 runs (164 atoms): 120 to 1,363 s each on 16 vCPUs (AMD EPYC, Intel Xeon).", "HSE06 single point, 4 runs (164 atoms): 431 to 812 s each on 16 vCPUs (AMD EPYC, Intel Xeon)."]}